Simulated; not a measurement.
{"formula": "BiNi2BP2O10", "space_group": "P2_1/m", "property": "electronic permittivity and Born charges", "method": {"name": "HSE06 perturbation theory, with the ions held, on the structure from r²SCAN+U (U = 2.4 eV on Ni), in its magnetic order", "program": "dft", "known_error": "In our tests of HSE06 on 15 magnetic insulators, beside four in which it gave no value or didn't finish, the electronic permittivity was typically 6% from the measured one, and no crystal's mean error was much over 10%, except in two compounds of Eu, whose values were 20 and 51% too high."}, "notes": ["The indices and the reflectance, at normal incidence, hold well below the gap and above the vibrations, and the polarisability is by Clausius and Mossotti's relation. A single permittivity is a mean over directions, and the single index and the reflectance follow from the mean electronic permittivity. The principal indices are listed lowest first, and the birefringence is their spread.", "Tensors have x along a and y in the plane of a and b, and a Born tensor is that of the atom at its site's listed position, with a row for each direction of the field. An element's sites are numbered in the structure's order.", "The structure's stability wasn't tested in HSE06.", "The values leave out spin–orbit coupling.", "The remaining notes are on the crystal's structure and ground state.", "In our tests on oxides of divalent Mn or Ni, the gap in r²SCAN with a U was mostly too narrow, by up to 1.8 eV.", "r²SCAN+U can choose the wrong magnetic order, or give one to a crystal that really has none."], "caution": "Some of these results are doubtful; see the notes after them.", "structure": {"cell": {"a": 5.052, "b": 11.262, "c": 6.335, "beta": 107.1}, "sites": [["Bi", "2e", 0.2489, 0.25, 0.0566], ["Ni", "4f", 0.1509, 0.6058, 0.6648], ["B", "2e", 0.4377, 0.25, 0.512], ["P", "4f", 0.2937, 0.5645, 0.2144], ["O", "2e", 0.1513, 0.25, 0.3639], ["O", "2e", 0.6258, 0.25, 0.3743], ["O", "4f", 0.0833, 0.5492, 0.3451], ["O", "4f", 0.1463, 0.6253, 0.9922], ["O", "4f", 0.4303, 0.0518, 0.1815], ["O", "4f", 0.4658, 0.1446, 0.6542]], "relaxed_in": "r²SCAN+U (U = 2.4 eV on Ni)", "starting_structure": "a measured one from the Crystallography Open Database"}, "values": {"electronic_permittivity": 3.45, "refractive_index": 1.86, "principal_refractive_indices": [1.827, 1.867, 1.88], "birefringence": 0.053, "reflectance_below_the_gap": 0.09, "electronic_polarisability_Å3_per_formula_unit": 18.5, "electronic_permittivity_tensor": [[3.44, 0, 0.07], [0, 3.53, 0], [0.07, 0, 3.39]], "born_charges_e": [{"site": "Bi", "mean": 4.2, "tensor": [[4.27, 0, 0.38], [0, 4.77, 0], [0.65, 0, 3.57]]}, {"site": "Ni", "mean": 2.3, "tensor": [[2.54, 0.1, -0.12], [0.06, 2.18, 0.06], [-0.12, 0.21, 2.17]]}, {"site": "B", "mean": 2.61, "tensor": [[1.92, 0, 0.38], [0, 2.64, 0], [-0.04, 0, 3.27]]}, {"site": "P", "mean": 3.92, "tensor": [[3.48, -0.17, 0.23], [-0.14, 4.25, -0.29], [0.04, -0.27, 4.02]]}, {"site": "O1", "mean": -1.91, "tensor": [[-2.26, 0, 0.03], [0, -1.42, 0], [-0.21, 0, -2.06]]}, {"site": "O2", "mean": -1.91, "tensor": [[-2.19, 0, -0.39], [0, -1.53, 0], [0.21, 0, -2.0]]}, {"site": "O3", "mean": -1.77, "tensor": [[-1.91, -0.33, 0.54], [-0.33, -1.48, -0.03], [0.57, -0.04, -1.92]]}, {"site": "O4", "mean": -2.04, "tensor": [[-1.83, 0.55, -0.28], [0.65, -1.83, 0.67], [-0.46, 0.72, -2.45]]}, {"site": "O5", "mean": -1.98, "tensor": [[-1.74, -0.43, -0.21], [-0.64, -3.0, 0.29], [-0.1, 0.13, -1.19]]}, {"site": "O6", "mean": -1.92, "tensor": [[-1.41, 0.49, -0.34], [0.5, -2.35, 0.9], [-0.23, 0.84, -2.01]]}]}, "ground_state": {"method": "r²SCAN+U", "program": "dft", "energy_above_hull_meV_per_atom": 0, "magnetic_order": "antiferromagnetic"}, "notes_on_the_results": {"notes": ["The field's k-mesh was a little too coarse. So HSE06's response is corrected by half of the change that PBEsol+U shows from that mesh to a converged one, since HSE06's electronic permittivity changed by about that share in our tests. Uncorrected, the mean electronic permittivity is 3.43."]}, "run_times": {"this_property": ["HSE06 single point (32 atoms, 8 k-points, spin-polarised): 60 s on 16 vCPUs (AMD EPYC).", "HSE06 DFPT permittivity and Born charges with their ground state (32 atoms, 8 k-points, spin-polarised): 48 min on 16 vCPUs (AMD EPYC).", "PBEsol+U single point (32 atoms, 24 k-points, spin-polarised): 46 s on 4 vCPUs (AMD EPYC).", "PBEsol+U single point (32 atoms, 126 k-points, spin-polarised): 44 s on 16 vCPUs (AMD EPYC).", "PBEsol+U single point with band energies, 3 runs (32 atoms, 126 k-points, spin-polarised): from 54 s (bands at 20 k-points) to 2.1 min (bands at 96 k-points) on 16 vCPUs (AMD EPYC), summing to 4.1 min.", "PBEsol+U DFPT permittivity and Born charges with their ground state, 2 runs (32 atoms, spin-polarised): 2.7 min (8 k-points) and 7.1 min (24 k-points, 192-point k-mesh for the field's response in a reduced basis) on 16 vCPUs (AMD EPYC).", "Together these used 17 vCPU-hours."]}}